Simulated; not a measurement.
{"formula": "KMgNiIO6", "space_group": "P312", "property": "band gap", "method": {"name": "HSE06, without phonons or spin–orbit coupling, but for the values that name the coupling", "program": "dft", "known_error": "In our tests on 44 magnetic insulators of 3d metals, HSE06 missed the measured gap, mostly an edge of absorption, by 0.7 eV on average, and was usually too wide."}, "notes": ["Excitations within a partly filled d shell can absorb light far below this gap.", "That is with the moments along c, and is only an estimate, since a magnet's band edges may be other states in the two methods.", "The remaining notes are on the crystal's structure and ground state.", "r²SCAN can choose the wrong magnetic order, or give one to a crystal that really has none."], "caution": "The crystal's structure or ground state is in some doubt; see the notes after the results.", "values": {"band_gap_eV": 3.98, "gap_type": "direct", "valence_top_at": "Γ", "conduction_bottom_at": "Γ", "least_direct_gap_eV": 3.98, "band_gap_with_spin_orbit_eV": 3.96}, "structure": {"cell": {"a": 5.19, "c": 6.475}, "sites": [["K", "1a", 0, 0, 0], ["Mg", "1b", 0, 0, 0.5], ["Ni", "1d", "1/3", "2/3", 0.5], ["I", "1f", "2/3", "1/3", 0.5], ["O", "6l", 0.3601, 0.0267, 0.6593]], "relaxed_in": "r²SCAN", "starting_structure": "a calculated one from the Materials Project"}, "ground_state": {"method": "r²SCAN", "program": "dft", "energy_above_hull_meV_per_atom": 11, "band_gap_eV": 2.43, "band_gap_with_spin_orbit_eV": 2.42, "magnetic_order": "ferromagnetic", "kind_of_order_is_decided_in_this_method": false}, "notes_on_the_results": {"notes": ["Both edges belong to the majority spin.", "The gap with spin–orbit coupling is HSE06's, less the 0.02 eV that the coupling takes from the gap in r²SCAN on this structure.", "The remaining notes are on the crystal's structure and ground state.", "Learned potentials relaxed some other structures of this formula and put them higher, and DFT didn't calculate them, so one may still be lower.", "The magnetic order is undecided, since the lowest states are too close to rank with confidence."]}, "run_times": {"this_property": ["HSE06 single point with band energies (10 atoms, 4×4×4 k-mesh, bands at 2 k-points, spin-polarised): 63 s on 16 vCPUs (Intel Xeon)."]}}